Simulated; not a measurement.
{"formula": "CuAgZn4", "space_group": "P4/mmm", "property": "optical response and colour of a metal", "method": {"name": "r²SCAN", "program": "dft", "known_error": "In our tests on 21 metals, its reflectance near 633 nm missed the measured one by 4 percentage points in the median, but by 19 to 28 in copper, TiN and AuAl₂, and in an earlier test by 38 in VN."}, "notes": ["The spectrum is that of independent particles, without local fields or spin–orbit coupling. The free electrons' damping isn't calculated, but taken as 0.1 eV. The transitions between bands are smeared by 0.1 eV, and their lifetimes, which would smooth peaks and dips, are left out.", "A reflectance is a flat surface's at normal incidence, and the colour is that of its mirror reflection in daylight. They and ε are means over polarisations. The film is free-standing and has that mean ε, and the sunlight is AM1.5G. The sphere is far smaller than the wavelength, and a value for a range is a mean over photon energy. The dip is the lowest clear local minimum from 390 to 750 nm, and its place is only rough.", "The lowest plasmon is taken as the first energy at which ε₁ rises through zero with an ε₂ under 2, or under 5 if that zero is sharp. The strongest peak of energy loss can lie far higher. Over 8 eV ε₁ often grazes zero, so the plasmon can be many eV wide, and another zero could have counted. Its energy hasn't been tested against measurement."], "caution": "The crystal's structure or ground state is in some doubt; see the notes after the results.", "structure": {"cell": {"a": 2.976, "c": 9.463}, "sites": [["Cu", "1a", 0, 0, 0], ["Ag", "1d", 0.5, 0.5, 0.5], ["Zn", "2g", 0, 0, 0.3142], ["Zn", "2h", 0.5, 0.5, 0.1486]], "relaxed_in": "r²SCAN", "starting_structure": "a calculated one from the Alexandria database"}, "values": {"unscreened_plasma_energy_of_free_electrons_eV": 8.78, "least_unscreened_plasma_energy_over_polarisations_eV": 8.42, "polarisation_of_plasmon_and_onset": "none, as they are those of the mean ε", "lowest_plasmon_eV": 11.93, "interband_onset_eV": null, "reflectance_percent": {"450 nm": 67, "550 nm": 65, "633 nm": 63, "650 nm": 63}, "permittivity_at_633_nm": {"ε1": -8.3, "ε2": 21}, "dip_in_reflectance": {"wavelength_nm": 650, "reflectance_percent": 63}, "interband_ε2": {"0.5 eV": 37, "0.75 eV": 23, "1 eV": 11, "1.25 eV": 5.6, "1.5 eV": 13, "2 eV": 20, "3 eV": 14, "5 eV": 3.2}, "plasmonic_quality_−ε1/ε2_at_633_nm": 0.4, "colour_CIELAB": {"L*": 84, "a*": -1, "b*": -1, "C*": 2}, "sunlight_absorbed_by_an_opaque_piece_percent": 24, "daylight_through_a_10_nm_film_percent": 19, "width_of_hyperbolic_range_eV": 0.0, "absorption_of_a_small_sphere_in_water_um2_per_um3": {"400 to 700 nm": 12, "700 to 1350 nm": 3.6}, "mean_interband_ε2_from_800_to_2500_nm": 15}, "ground_state": {"method": "r²SCAN", "program": "dft", "energy_above_hull_meV_per_atom": 37, "magnetic_order": "none"}, "notes_on_the_results": {"notes": ["The free electrons' plasma energy is 8.78 eV (8.9 across c and 8.4 along c). With the transitions between bands, the lowest plasmon lies at 11.93 eV, where the mean ε₁ rises through zero and ε₂, with the free electrons' part, is 1.2.", "Up to 8 eV, the mean ε₂ of the transitions between bands has a local peak of 21 at 2.2 eV. It is already over 1 at 0.3 eV, the lowest energy that is looked at, so no onset is given. A clear window, in which it stays under 1 just above the plasmon, is looked for only where the plasmon lies under 5 eV.", "At 633 nm, by axis, ε is −5.0 + 21i across c and −15 + 20i along c. Depending on the polarisation, it reflects 59% across c and 71% along c, a contrast of 11 points by the unrounded values.", "The absorption of a small sphere of it in water has no strong, clear peak between 0.5 and 5 eV, but rises to 146 μm² per μm³ by 5 eV. The sphere's plasmon needs ε₁ near −3.5 and a small ε₂.", "The remaining notes are on the crystal's structure and ground state.", "The crystal's relaxation moved far from the starting structure."]}, "run_times": {"this_property": ["r²SCAN single point with independent-particle optics (6 atoms, 726 k-points, 363-point k-mesh for the optics, 71 bands, k·p interpolation between the k-points): 40 s on 4 vCPUs (AMD EPYC)."]}}